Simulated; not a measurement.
{"material": "P4/mmm MnIr(110) on Fm-3m Cu(110)", "family": "joints between two conductors", "design": {"substrate": "Cu", "film": "MnIr", "fit": 1}, "method": "One abrupt interface between two stoichiometric slabs in vacuum, at 0 K, with the film strained to the substrate. Indices are on the axes of each space group's standard setting. Each crystal was relaxed beforehand in r²SCAN+rVV10 in VASP. The learned potential PET-MAD ranked its faces and endings, and with D3 chose the arrangement, and but for magnetic metals and some other magnets set the film's thinning and inner displacements and each slab's far face, which DFT holds as they are. r²SCAN+rVV10 in our DFT code (PAW, 480 eV, dipole correction) relaxed up to 6 Å on each side of the interface, and the same atoms of each slab alone, for up to three pairs of endings. The values are those of the pair with the highest work of separation less the cost of its two cuts, which is the potential's less what the bare slabs gain in DFT.", "check_against_measurements": {"summary": "The works were compared with published values for 30 pairs. The 6 pairs of solid elements, whose values rest on estimated surface energies, were 0.27 J/m² off (root mean square), but the 24 of a metal on a carbide, nitride or boride, mostly measured as liquid drops and then raised by 28% (the median by which the solid metals' calculated surface energies exceed their liquids' measured surface tensions), were 1.3 J/m² too high on average, and their differences hardly beat predicting none (1.15 against 1.26 J/m²). The work functions of 41 faces, nearly all of elements, were 0.31 eV off, and 0.11 eV too low on average. Works between other compounds, and the distance, are unchecked. About a fifth of the library was added after this comparison: most of its magnets, ordered alloys and semimetals, every crystal of over 24 atoms, and those with Pr, Nd or a noble gas.", "properties": {"work of separation": {"bar": "missed, with an error in a change of 1.18 J/m², against a bar of 0.45 and 1.44 for predicting no change", "least_change_taken_as_resolved": "1.45 J/m²"}, "contact potential": {"bar": "missed, with an error in a change of 0.41 eV, against a bar of 0.30 and 0.82 for predicting no change", "least_change_taken_as_resolved": "0.45 eV"}}}, "warnings": ["r²SCAN often makes a magnetic metal's moments too large, as it may MnIr's.", "Nothing tests how far the two crystals would react in time, or whether this interface could be grown. Other faces, endings or oxygen contents can give very different values."], "substrate": {"formula": "Cu", "space_group": "Fm-3m", "lattice_lengths_A": [3.569, 3.569, 3.569], "face": "(110)", "cells_in_the_ending": 1, "outer_planes_before_relaxing": "Cu, Cu at 1.3 Å, Cu at 2.5 Å", "bare_work_function_eV": 4.55}, "film": {"formula": "MnIr", "space_group": "P4/mmm", "lattice_lengths_A": [2.728, 2.728, 3.598], "face": "(110)", "cells_in_the_ending": 1, "outer_planes_before_relaxing": "MnIr, MnIr at 1.9 Å", "on_the_relaxed_bare_face": "each element's outermost atom lies at a depth of 0.0 Å for Mn and 0.1 Å for Ir", "note": "The lattice lengths are the unstrained crystal's, and the bare levels the strained film's.", "bare_work_function_eV": 4.89}, "fit": "2 cells of MnIr(110) on 3 of Cu(110), with [001] along [001], in 27.0 Å² and 54 atoms; the film is strained by −0.8% and −1.9% in the plane and +1.5% along its normal", "values": {"work_of_separation_J_per_m2": 3.62, "shortest_distance_across_A": 2.39, "contact_potential_eV": 0.34}, "standard_errors": {}, "definitions": {"work_of_separation_J_per_m2": "The energy to part the interface into two relaxed slabs, with the film still strained.", "shortest_distance_across_A": "The shortest distance between an atom of the substrate and one of the film.", "contact_potential_eV": "The film's work function less the substrate's, on the bare faces that join."}, "search": ["the learned potential PET-MAD, with D3's dispersion, relaxed 32 placings, and has a work of separation of 4.02 J/m² for this one", "MnIr ends, before relaxing and in one cell of its face, in MnIr, MnIr at 1.9 Å", "MnIr's (110) is (100) on the fcc-like axes that are often used for it", "the potential has no spin, and was given V in place of Mn", "in the search, magnetic MnIr kept its bulk's structure throughout"], "other_endings": [], "bonding": "shortest distance across 2.39 Å (Ir–Cu, the film's atom first); contacts within 1.17 times their covalent radii and 0.7 Å of both atoms' shortest: Ir–Cu 14.8 per nm² at 2.39–2.73 Å, Mn–Cu 25.9 per nm² at 2.59–3.04 Å", "magnetism": ["bulk MnIr is antiferromagnetic, with 3.4 µB on Mn, which came lowest from 6 collinear starts in VASP's r²SCAN before it was relaxed, by 252 meV for each magnetic atom; longer and non-collinear orders weren't tried, and the real crystal's may differ", "in our DFT code's spheres, which differ from VASP's, its magnetic atoms nearest the interface have 3.6 to 3.9 µB on Mn, against 3.9 µB on Mn at the bare face; inside the slab they have 3.3 µB on Mn", "MnIr's cells are counted as magnetic ones, and its slab's moments needn't cancel", "with spins started as in the bulk, the joined cell has 0.8 µB, and its parts 0.3"], "moments_of_the_structures_atoms_bohr_magnetons": [-0.0, 0.0, -0.0, 0.0, 0.0, 0.0, -0.0, 0.01, 0.0, 0.01, -0.0, 0.0, -0.0, 0.0, 0.0, 0.0, -0.0, 0.0, 0.0, 0.03, -0.0, 0.0, -0.0, 0.0, -0.0, 0.0, 0.0, 0.01, -0.0, 0.01, 0.03, -3.8, 3.47, 0.13, -0.01, -3.3, 3.28, 0.03, -0.12, -3.34, 3.92, 0.04, 0.05, -3.8, 3.48, 0.13, 0.0, -3.3, 3.3, 0.03, -0.09, -3.34, 3.63, 0.04], "structure": {"cell_A": [[0.0, 3.569, 0.0], [-7.572, 0.0, 0.0], [0.0, 0.0, 38.4]], "symbols": "Cu Cu Cu Cu Cu Cu Cu Cu Cu Cu Cu Cu Cu Cu Cu Cu Cu Cu Cu Cu Cu Cu Cu Cu Cu Cu Cu Cu Cu Cu Ir Mn Mn Ir Ir Mn Mn Ir Ir Mn Mn Ir Ir Mn Mn Ir Ir Mn Mn Ir Ir Mn Mn Ir", "substrate_atoms": 30, "positions_from_the_learned_potential_A": [[-3.78, 1.78, 7.7], [-5.04, 3.57, 8.83], [-3.78, 1.78, 10.13], [-5.05, 3.57, 11.36], [-3.79, 1.78, 12.6], [-5.04, 3.57, 13.83], [-3.77, 1.78, 15.12], [-5.03, 3.57, 16.27], [-3.76, 1.78, 17.68], [-5.12, 3.57, 18.65], [-1.26, 1.78, 7.7], [-2.52, 3.57, 8.83], [-1.26, 1.78, 10.13], [-2.52, 3.57, 11.36], [-1.26, 1.78, 12.6], [-2.53, 3.57, 13.89], [-1.28, 1.79, 15.12], [-2.52, 3.57, 16.44], [-1.28, 1.78, 17.69], [-2.52, 3.56, 19.01], [-6.31, 1.78, 7.7], [-7.57, 3.57, 8.83], [-6.31, 1.78, 10.13], [-7.57, 3.57, 11.36], [-6.31, 1.78, 12.6], [-0.02, 3.57, 13.83], [-6.31, 1.78, 15.04], [-0.01, 0.0, 16.27], [-6.31, 1.78, 17.5], [-7.49, 0.0, 18.66], [-6.31, 3.55, 30.7], [-4.42, 1.77, 30.7], [-6.31, 1.77, 28.75], [-4.42, 3.55, 28.75], [-6.31, 3.55, 26.79], [-4.42, 1.77, 26.79], [-6.31, 1.77, 24.83], [-4.42, 3.55, 24.83], [-6.31, 3.55, 22.87], [-4.42, 1.77, 22.87], [-6.31, 1.77, 20.92], [-4.42, 3.55, 20.92], [-2.52, 3.55, 30.7], [-0.63, 1.77, 30.7], [-2.52, 1.77, 28.75], [-0.63, 3.55, 28.75], [-2.52, 3.55, 26.79], [-0.63, 1.77, 26.79], [-2.52, 1.77, 24.83], [-0.63, 3.55, 24.83], [-2.52, 3.55, 22.87], [-0.63, 1.77, 22.87], [-2.52, 1.77, 20.92], [-0.63, 3.55, 20.92]], "relaxed_positions_A": [[-3.78, 1.78, 7.7], [-5.04, 3.57, 8.83], [-3.78, 1.78, 10.13], [-5.05, 3.57, 11.36], [-3.79, 1.78, 12.6], [-5.04, 3.57, 13.85], [-3.77, 1.78, 15.14], [-5.04, 3.57, 16.33], [-3.77, 1.78, 17.7], [-5.1, 3.57, 18.74], [-1.26, 1.78, 7.7], [-2.52, 3.57, 8.83], [-1.26, 1.78, 10.13], [-2.52, 3.57, 11.36], [-1.26, 1.78, 12.6], [-2.52, 3.57, 13.88], [-1.28, 1.78, 15.14], [-2.52, 3.57, 16.44], [-1.28, 1.78, 17.7], [-2.52, 3.56, 19.01], [-6.31, 1.78, 7.7], [-7.57, 3.57, 8.83], [-6.31, 1.78, 10.13], [-7.57, 3.57, 11.36], [-6.31, 1.78, 12.6], [-0.01, 3.57, 13.85], [-6.31, 1.78, 15.09], [-0.01, -0.0, 16.33], [-6.31, 1.78, 17.57], [-7.52, -0.0, 18.74], [-6.31, 3.55, 30.69], [-4.42, 1.77, 30.69], [-6.31, 1.77, 28.74], [-4.42, 3.55, 28.74], [-6.31, 3.55, 26.78], [-4.42, 1.77, 26.78], [-6.31, 1.77, 24.81], [-4.43, 3.55, 24.85], [-6.31, 3.55, 22.84], [-4.43, 1.77, 22.89], [-6.31, 1.77, 20.61], [-4.37, 3.55, 21.02], [-2.52, 3.55, 30.69], [-0.63, 1.77, 30.69], [-2.52, 1.77, 28.74], [-0.63, 3.55, 28.74], [-2.52, 3.55, 26.78], [-0.63, 1.77, 26.78], [-2.52, 1.77, 24.84], [-0.62, 3.55, 24.85], [-2.52, 3.55, 22.93], [-0.62, 1.77, 22.89], [-2.52, 1.77, 20.89], [-0.67, 3.55, 21.02]], "largest_force_eV_per_A": 0.051}, "run_times": ["structure search with the learned potential PET-MAD and D3 (54 atoms): 89 s on 16 vCPUs (AMD EPYC).", "r²SCAN+rVV10 relaxation of a slab in our DFT code, 3 runs (24 to 54 atoms): 34 to 269 s each on 16 vCPUs (AMD EPYC, Intel Xeon).", "r²SCAN+rVV10 single point of a slab in our DFT code, 3 runs (24 to 54 atoms): 39 to 272 s each on 16 vCPUs (AMD EPYC)."]}